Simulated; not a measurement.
{"formula": "Ti8C3N2", "space_group": "C2/m", "property": "electric field gradients and quadrupole couplings", "method": {"name": "r²SCAN", "program": "dft", "known_error": "In our tests on 74 crystals, 83 quadrupole couplings of various elements lay typically 10% from the measured ones, and within 25% four times in five, though small ones can be far off."}, "notes": ["The gradients are for atoms at rest. Vzz is the tensor's principal value of largest size. A coupling is the size of eQVzz/h, for the isotope's tabulated quadrupole moment Q (Stone, IAEA, INDC(NDS)-0833, 2021). A site's number counts its element's sites in the structure's order."], "caution": "Some of these results are doubtful; see the notes after them.", "values": {"sites": {"Ti1": {"Vzz_1e21_V_per_m2": -2.69, "asymmetry": 0.3, "isotope": "49Ti", "quadrupole_coupling_size_MHz": 16.1, "highest_NQR_line_MHz": 3.41}, "Ti2": {"Vzz_1e21_V_per_m2": 1.77, "asymmetry": 0.24, "isotope": "49Ti", "quadrupole_coupling_size_MHz": 10.6, "highest_NQR_line_MHz": 2.25}, "Ti3": {"Vzz_1e21_V_per_m2": -3.77, "asymmetry": 0.81, "isotope": "49Ti", "quadrupole_coupling_size_MHz": 22.5, "highest_NQR_line_MHz": 4.49}, "C1": {"Vzz_1e21_V_per_m2": -0.63, "asymmetry": 0.43}, "C2": {"Vzz_1e21_V_per_m2": 0.3, "asymmetry": 0.28}, "N": {"Vzz_1e21_V_per_m2": 0.58, "asymmetry": 0.72, "Vzz_axis": "at 53° to its shortest bond (to Ti)", "isotope": "14N", "quadrupole_coupling_size_MHz": 0.287, "highest_NQR_line_MHz": 0.267}}}, "structure": {"cell": {"a": 10.485, "b": 6.056, "c": 5.248, "beta": 110.13}, "sites": [["Ti", "4i", 0.1207, 0, 0.742], ["Ti", "4i", 0.375, 0, 0.2726], ["Ti", "8j", 0.125, 0.241, 0.2652], ["C", "2a", 0, 0, 0], ["C", "4h", 0, 0.2522, 0.5], ["N", "4i", 0.2515, 0, 0.5077]], "relaxed_in": "r²SCAN", "starting_structure": "a calculated one from the Alexandria database"}, "ground_state": {"method": "r²SCAN", "program": "dft", "energy_above_hull_meV_per_atom": 17, "magnetic_order": "none"}, "notes_on_the_results": {"notes": ["By Löwdin's projections, N's p orbital along the axis of Vzz holds 1.42 electrons, and the two across it 1.42 each on average. These counts move charge from anions to cations, so they compare only between sites with like neighbours, and to about 0.03 electron. In our tests an imbalance of under 0.2 electron followed the gradient poorly.", "At Ti1, Ti2, Ti3, C1 and C2, a coarser mesh of k-points may change the gradient by up to a quarter, or by 0.04 × 10²¹ V/m² where it is small.", "Where the asymmetry is near 1, Vzz's sign and axis say little."]}, "run_times": {"this_property": ["r²SCAN single point with electric field gradients, 2 runs (13 atoms): 10 s (512 k-points) and 18 s (1,188 k-points) on 16 vCPUs (AMD EPYC).", "r²SCAN single point (13 atoms, 512 k-points): 15 s on 16 vCPUs (AMD EPYC).", "Together these used 11 vCPU-minutes."]}}